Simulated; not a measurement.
{"step": "Al(CH3CH(CH2)CH3)2Cl* → Al(CH3CH(CH2)CH3)Cl* + CH3CH(CH2)CH3*", "abbreviations": {"CH3CH(CH2)CH3": "isobutyl, C4H9"}, "face": "Al₃Sc(111)", "about": "Part of a network of reactions for the thermal atomic layer deposition of Al3Sc on itself. The slab was cut from the crystal at rev-vdW-DF2's lattice (a = 4.094 Å), and is 7.3 Å thick, with its lowest 50% of atoms held and Al and Sc outermost. In rev-vdW-DF2 it had the lowest surface energy of 9 endings of 5 low-index faces that aren't polar, each in its smallest cell, at chemical potentials midway between those of the film's equilibria with its two neighbouring solids. In rev-vdW-DF2's tests of this slab with Cl, CO and an adatom, a finer k-mesh than the energies' moved an energy of adsorption by up to 0.03 eV (2.3%), a wider cell (where the site was the same) by 0.04 eV (2.8%), and more held layers by 0.11 eV (7.6%), where the percentages are of those energies' mean size.", "method": "Plane-wave PAW DFT in our DFT code. rev-vdW-DF2 made the structures and vibrations, from starts that learned potentials proposed, and r²SCAN+rVV10, optB88-vdW and RPBE are single points on those structures. optB88-vdW is close kin to rev-vdW-DF2, so their agreement shows little, and RPBE has no dispersion, so it binds large fragments too weakly. A star marks what is adsorbed. Each fragment is alone in its cell on a clean face, where a film that grows is crowded and rough. Energies are electronic, with no zero-point energy unless they say so. The slab is Al84Sc28, with its lowest 56 atoms held, in a cell of 2.03 nm² by 25 Å, with a dipole correction. Its k-mesh is 2×2 shifted for structures and 2×2 shifted for energies, which are extrapolated from a Gaussian smearing of 0.2 eV. Each energy had a search for lower electronic states. rev-vdW-DF2's also tested for a magnet, and the other methods have spin only where it found one. Wavenumbers are with the slab held still, so by the reduced mass the stretch of a bond to one of its atoms is too low, by up to about half where that atom is much the lighter. Reactants and products are each at their lowest found, and apart, from runs that aren't among those timed here. Free molecules and solids were relaxed in rev-vdW-DF2 too, in cells and meshes of their own, and each method has one cutoff for them and the slab. Atoms count as bonded within 1.22 times the sum of their covalent radii plus 0.1 Å, and hollows of different stacking aren't told apart.", "search": "The learned potential PET-MAD began 18 scans and 40 guesses with the bonds half made, and refined the lowest, which it also tried at 24 other places. Another learned potential climbed from 32 copies of the lowest tops. DFT tried 4 of the lowest paths, and a lower one may exist. Moves between sites and conformers are taken to be faster than the step. One calculator jumped between all these structures, which is the likely cause of any warning on its trajectory's energy.", "known_errors": ["Against 15 barriers of small molecules on Ru, Rh, Ir and NiAl, derived from measurements (three are those of functionals that match molecular beams, one of them RPBE), the mean absolute error was 0.41 eV (46% of the mean size) in rev-vdW-DF2, 0.50 (55%) in r²SCAN+rVV10, 0.35 (39%) in optB88-vdW and 0.16 (18%) in RPBE. On average rev-vdW-DF2 put the 7 from the gas 0.56 eV (77%) too low, the 5 splittings on the surface 0.29 eV (31%) too low and the 3 recombinations 0.28 eV (22%) too high. In rev-vdW-DF2, 29 differences between them of over 0.2 eV (0.87 on average) were 58% off, and 86% had the right sign. So rev-vdW-DF2 missed our pass mark (0.2 eV and 25%, with differences under 50% off and 85% right in sign). RPBE met it. Trends between faces are barely tested. No measured case had a halogen, a precursor or a large ligand, or was on Mo or a silicide.", "In all 26 whole reactions that were checked against tabulated enthalpies (of metal halides, carbonyls and RuO₄), all four methods put the way from the gaseous precursor to the film too far uphill, by a mean 1.6 to 1.9 eV a molecule (47% to 57% of the mean size). Their spread doesn't show this error, and how it's shared among the steps is unknown.", "A random 162 steps were searched again on PET-MAD alone, about three times as hard and from another seed. In rev-vdW-DF2 its top was over 0.1 eV lower (about 14% of a typical barrier) in 24, and that much higher in 11. Only 10 of the lower ones were converged saddles that lead to the products, and those were at most 0.5 eV lower.", "As a test of the program alone, VASP made r²SCAN+rVV10 single points on the same structures for 1099 steps of smaller fragments without spin. Its barriers differed from our DFT code's by a mean 0.004 eV (0.6% of their mean size), and by at most 0.03."], "outcome": "The top is a saddle that was converged on DFT's forces, with a negative curvature along its mode. DFT relaxations from its two sides gave the structures before and after it. Those could stop at 0.05 eV/Å, so either may be a shelf and no true minimum.", "top_above_the_reactants_eV": {"rev-vdW-DF2": 0.62, "r²SCAN+rVV10": 0.64, "optB88-vdW": 0.64, "RPBE": 0.69, "range": "0.07 eV, 11% of their mean size (0.02 eV without RPBE)"}, "top_above_the_free_molecule_eV": {"rev-vdW-DF2": -1.29, "r²SCAN+rVV10": -1.32, "optB88-vdW": -1.37, "RPBE": 0.4, "range": "1.77 eV, 162% of their mean size (0.08 eV without RPBE)", "signs": "differ, but only by RPBE's"}, "reaction_energy_eV": {"rev-vdW-DF2": -0.04, "r²SCAN+rVV10": -0.1, "optB88-vdW": 0.04, "RPBE": -0.06, "range": "0.14 eV, of values near zero (0.14 eV without RPBE)", "signs": "differ"}, "rates": {"about": "By transition-state theory, at kT/h over the highest in free energy of the top and the two sides, with no tunnelling, diffusion or count of equivalent paths. Where two fragments meet, a constant is per site, and is to be multiplied by both coverages. The adsorbate's atoms vibrate harmonically on a rigid slab, with imaginary modes and those under 50 cm⁻¹ raised to that, which understates the entropy of what is loosely bound.", "°C": [200, 300, 400], "forward": {"rev-vdW-DF2_zero_point_change_to_the_top_eV": -0.02, "rev-vdW-DF2_prefactor_over_the_top_at_300_°C_per_s": "4.5e+12", "log10_rate_constant_per_s": {"rev-vdW-DF2": [6.3, 7.4, 8.2], "r²SCAN+rVV10": [6.1, 7.2, 8.1], "optB88-vdW": [6.0, 7.2, 8.0], "RPBE": [5.5, 6.8, 7.7], "range": [0.8, 0.6, 0.5], "range_without_RPBE": [0.3, 0.2, 0.2]}}, "backward": {"rev-vdW-DF2_zero_point_change_to_the_top_eV": -0.02, "rev-vdW-DF2_prefactor_over_the_top_at_300_°C_per_s": "2.5e+12", "log10_rate_constant_per_s": {"rev-vdW-DF2": [5.5, 6.7, 7.6], "r²SCAN+rVV10": [4.7, 6.1, 7.0], "optB88-vdW": [6.2, 7.3, 8.0], "RPBE": [4.5, 5.9, 6.9], "range": [1.7, 1.4, 1.1], "range_without_RPBE": [1.5, 1.2, 1.0]}}, "from_the_gas": {"about": "Of an ideal gas that is trapped at every collision, and then either leaves or takes this step, on 15 sites a nm².", "collisions_per_site_and_s_at_10_Pa": [6100.0, 5500.0, 5100.0], "log10_chance_per_collision": {"rev-vdW-DF2": [0.0, 0.0, 0.0], "r²SCAN+rVV10": [0.0, 0.0, 0.0], "optB88-vdW": [0.0, 0.0, 0.0], "RPBE": [-10.7, -9.9, -9.3], "range": [10.7, 9.9, 9.3], "range_without_RPBE": [0.0, 0.0, 0.0]}}}, "in_rev-vdW-DF2": {"apart": {"Al(CH3CH(CH2)CH3)2Cl*": "Al to 2 Al and 1 Sc; Cl to 1 Sc", "Al(CH3CH(CH2)CH3)Cl*": "Al to 2 Al and 1 Sc; Cl to 1 Sc", "CH3CH(CH2)CH3*": "C to 1 Al and 1 Sc; C to 1 Sc; H to 1 Sc"}, "along_the_path": {"before": {"eV_against_the_top_on_the_structures_mesh": -0.6, "parting_Al1–C15_Å": 2.02, "bonded": "Al to 2 Al and 1 Sc; Cl to 1 Sc"}, "top": {"eV_against_the_top_on_the_structures_mesh": 0.0, "parting_Al1–C15_Å": 2.86, "bonded": "Al to 2 Al and 1 Sc; C to 1 Al; H to 1 Sc; Cl to 1 Sc"}, "after": {"eV_against_the_top_on_the_structures_mesh": -0.69, "parting_Al1–C15_Å": 4.35, "bonded": "Al to 2 Al and 1 Sc; C to 1 Al and 1 Sc; C to 1 Sc; H to 1 Sc; Cl to 1 Sc"}}, "at_the_top": {"bonds_to_the_slab_Å": {"Al1–Al(s)": [2.55, 3.09], "Al1–Sc(s)": [2.99], "C15–Al(s)": [2.11], "H19–Sc(s)": [2.22], "Cl28–Sc(s)": [2.67]}, "own_bonds_Å": {"Al1–C2": 1.98, "C2–C5": 1.54, "C5–C7": 1.53, "C5–C11": 1.53, "C15–C18": 1.54, "C18–C20": 1.53, "C18–C24": 1.53, "Al1–Cl28": 2.24}, "bader_charge_e": -1.22, "bader_charges_e": {"Al1": 1.1, "C2": -0.67, "C5": 0.08, "C7": 0.03, "C11": -0.02, "C15": -0.62, "C18": 0.09, "C20": 0.02, "C24": 0.03, "Cl28": -0.83}, "work_function_eV": {"clean": 4.43, "with_it": 4.12}, "d_band_centre_of_the_bonded_atoms_when_clean_eV": 1.96, "largest_move_of_a_slab_atom_Å": 0.3, "wavenumbers_cm-1": "106i 43 53 54 57 72 80 88 102 115 139 145 150 180 190 231 247 249 294 296 336 352 376 385 390 415 523 541 624 637 801 805 865 878 929 934 937 938 990 1009 1034 1047 1123 1142 1147 1154 1179 1180 1239 1273 1292 1302 1319 1342 1345 1358 1365 1382 1418 1425 1429 1438 1441 1444 1448 1462 2708 2793 2804 2848 2905 2916 2918 2923 2925 2936 2945 2975 2981 2990 2995 2999 3002 3004", "structure_Å": "Al1 0.00 0.00 2.17; C2 -0.84 -0.82 3.77; H3 -1.24 -0.03 4.44; H4 0.01 -1.26 4.32; C5 -1.91 -1.89 3.52; H6 -1.52 -2.59 2.74; C7 -2.19 -2.72 4.77; H8 -2.94 -3.50 4.57; H9 -2.58 -2.08 5.58; H10 -1.28 -3.21 5.14; C11 -3.21 -1.29 2.98; H12 -3.00 -0.61 2.12; H13 -3.92 -2.07 2.67; H14 -3.71 -0.66 3.73; C15 -0.64 2.78 2.36; H16 0.29 3.36 2.50; H17 -0.52 1.95 3.09; C18 -1.86 3.58 2.85; H19 -2.35 4.16 2.02; C20 -2.94 2.67 3.43; H21 -3.85 3.24 3.68; H22 -3.22 1.88 2.71; H23 -2.57 2.19 4.35; C24 -1.44 4.66 3.86; H25 -0.98 4.18 4.74; H26 -0.72 5.35 3.42; H27 -2.31 5.24 4.21; Cl28 2.10 0.63 2.61; Sc(s) 1.93 0.54 -0.05; Al(s) -0.31 2.44 0.30; Al(s) -0.84 -0.44 -0.20; Sc(s) -2.49 4.35 -0.19"}}, "notes": ["Whatever has over nine atoms other than H is in a wider cell than the rest. Each energy is taken against its own cell's clean slab.", "No barrier was sought between the gas and its adsorbed state."], "run_times": ["a search for a fragment's poses with the learned potential PET-MAD (140 atoms): 1,721 s on 16 vCPUs (Intel Xeon).", "a search for a step's saddles with the learned potential PET-MAD (140 atoms): 4,087 s on 16 vCPUs (AMD EPYC).", "rev-vdW-DF2 search for a saddle and its ends in our DFT code, with the learned potential PET-MAD choosing the steps, 2 runs (140 atoms): 596 to 1,147 s each on 16 vCPUs (AMD EPYC).", "rev-vdW-DF2 relaxation of a slab in our DFT code (112 atoms): 53 s on 16 vCPUs (AMD EPYC).", "rev-vdW-DF2 single point on a slab in our DFT code, with a search for lower electronic states, 3 runs (112 to 140 atoms): 30 to 324 s each on 16 vCPUs (AMD EPYC).", "r²SCAN+rVV10 single point on a slab in our DFT code, with a search for lower electronic states, 2 runs (112 to 140 atoms): 126 to 195 s each on 16 vCPUs (AMD EPYC, Intel Xeon).", "optB88-vdW single point on a slab in our DFT code, with a search for lower electronic states, 2 runs (112 to 140 atoms): 43 to 101 s each on 16 vCPUs (AMD EPYC, Intel Xeon).", "RPBE single point on a slab in our DFT code, with a search for lower electronic states, 2 runs (112 to 140 atoms): 31 to 40 s each on 16 vCPUs (AMD EPYC).", "searches for saddles and their ends with a learned potential, and not DFT (140 atoms): 28 s on one shared H100.", "rev-vdW-DF2 force constants of an adsorbate by finite differences in our DFT code, 5 runs (140 atoms): 704 to 2,594 s each on 16 vCPUs (AMD EPYC, Intel Xeon)."]}